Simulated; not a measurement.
{"formula": "Sr2RhPtAl4", "space_group": "Amm2", "property": "relaxed structure and formation energy", "method": {"name": "r²SCAN", "program": "dft", "known_error": "On alloys and other crystals with few anions or none in our tests, it missed measured formation enthalpies by 0.05 eV per atom and volumes by 1.5% on average. Its competing phases and elements may have used any of our builds. Put on one zero, their energies agreed within 0.13 meV per atom in nine of ten, but about one magnetic run in fifty ended in another state."}, "notes": ["A learned potential took the relaxation's first steps, and DFT finished it. No distortion of lower symmetry was looked for, except any that an order of spins or orbitals brings, so the crystal may be unstable against one.", "The values with spin–orbit coupling rest on a further run, with no atom moved. All the others leave it out.", "The hull is built from a list of measured and predicted phases of these elements, in the same method. Most of those were relaxed by a learned potential and then loosely by DFT, which in a few left the potential's cell as it was.", "In our tests the cohesive energies of 22 transition metals missed by 0.4 eV per atom on average, and a compound carries its elements' errors in proportion.", "The states at the Fermi level are averaged over about 0.1 eV.", "A label such as Sr1 counts that element's sites, in the structure's order.", "The formation energy is relative to fcc Sr (ferromagnetic in r²SCAN, unlike the real metal; the moments lower that metal by about 8 meV per Sr atom), fcc Rh, fcc Pt and fcc Al.", "Our list of phases has no other structure of this formula, so none was compared."], "structure": {"cell": {"a": 7.347, "b": 4.232, "c": 11.454}, "sites": [["Sr", "2a", 0, 0, 0], ["Sr", "2b", 0.5, 0, 0.0951], ["Rh", "2a", 0, 0, 0.2648], ["Pt", "2b", 0.5, 0, 0.8269], ["Al", "4c", 0.1852, 0, 0.7308], ["Al", "4c", 0.3091, 0, 0.3621]], "relaxed_in": "r²SCAN", "before_relaxation": {"source": "a calculated one from the Open Quantum Materials Database", "space_group": "Amm2", "cell": {"a": 7.375, "b": 4.239, "c": 11.403}, "sites": [["Sr", "2a", 0, 0, 0], ["Sr", "2b", 0.5, 0, 0.0986], ["Rh", "2a", 0, 0, 0.2669], ["Pt", "2b", 0.5, 0, 0.8282], ["Al", "4c", 0.1866, 0, 0.7281], ["Al", "4c", 0.3081, 0, 0.3684]]}}, "values": {"formation_energy_eV_per_atom": -0.787, "energy_above_hull_meV_per_atom": 13, "cohesive_energy_eV_per_atom": 4.42, "band_gap_eV": 0.0, "states_at_fermi_level_per_eV_per_atom": 0.44, "unenhanced_sommerfeld_coefficient_mJ_per_K2_per_mol_of_atoms": 1.04, "density_g_per_cm3": 5.42, "volume_Å3_per_atom": 22.26, "magnetic_order": "none", "formation_energy_with_spin_orbit_eV_per_atom": -0.783, "band_gap_with_spin_orbit_eV": 0.0, "states_at_fermi_level_with_spin_orbit_per_eV_per_atom": 0.44, "dimensions_of_bonding": 3, "is_polar": true, "nearest_neighbours_Å": {"Rh–Al": 2.53, "Pt–Al": 2.56, "Sr–Rh": 3.03, "Sr–Pt": 3.07}, "neighbours": {"Sr1": "3 Rh (1 at 3.03 and 2 at 3.43 Å), 10 Al (2 at 3.37, 4 at 3.48 and 4 at 3.65 Å) and 2 Sr at 3.83 Å", "Sr2": "3 Pt (1 at 3.07 and 2 at 3.39 Å), 10 Al (2 at 3.36, 4 at 3.50 and 4 at 3.68 Å) and 2 Sr at 3.83 Å", "Rh": "6 Al (2 at 2.53 and 4 at 2.55 Å) and 3 Sr (1 at 3.03 and 2 at 3.43 Å)", "Pt": "6 Al (2 at 2.56 and 4 at 2.57 Å) and 3 Sr (1 at 3.07 and 2 at 3.39 Å)", "Al1": "2 Rh at 2.55 Å, 1 Pt at 2.56 Å, 3 Al (1 at 2.72 and 2 at 2.75 Å) and 5 Sr (1 at 3.37, 2 at 3.50 and 2 at 3.65 Å)", "Al2": "1 Rh at 2.53 Å, 2 Pt at 2.57 Å, 3 Al (2 at 2.75 and 1 at 2.81 Å) and 5 Sr (1 at 3.36, 2 at 3.48 and 2 at 3.68 Å)"}, "lowest_mixture_of_other_formulas": [{"formula": "SrPtAl2", "space_group": "Cmcm", "share_of_atoms": 0.5, "formation_energy_eV_per_atom": -0.888, "structure_is_by_analogy": true}, {"formula": "RhAl", "space_group": "Pm-3m", "share_of_atoms": 0.25, "formation_energy_eV_per_atom": -1.167, "structure_is_from": "the Materials Project"}, {"formula": "Sr8Al7", "space_group": "P2_13", "share_of_atoms": 0.156, "formation_energy_eV_per_atom": -0.244, "structure_is_from": "the Materials Project"}, {"formula": "Sr4Al5", "space_group": "P6_3/mmc", "share_of_atoms": 0.094, "formation_energy_eV_per_atom": -0.282, "structure_is_by_analogy": true}], "energy_above_that_mixture_meV_per_atom": 13}, "notes_on_the_results": {"notes": ["No moments survive from a start with parallel spins."]}, "run_times": {"relaxation_and_ground_state": ["The learned potential PET-MAD, first guess at the structure, which DFT may not use (8 atoms): 10 s on 4 vCPUs (AMD EPYC).", "r²SCAN single point, 4 runs (8 atoms): from 10 s (192 k-points, light settings) to 31 s (540 k-points) on 4 vCPUs (AMD EPYC), summing to 79 s.", "r²SCAN relaxation, 2 runs (8 atoms): 11 s (240 k-points, 6 steps) and 15 s (540 k-points, 4 steps) on 16 vCPUs (AMD EPYC).", "r²SCAN single point with band energies (8 atoms, 240 k-points, bands at 244 k-points): 12 s on 16 vCPUs (AMD EPYC).", "r²SCAN single point with density of states (8 atoms, 108 k-points, 864-point k-mesh for the density of states): 19 s on 4 vCPUs (AMD EPYC).", "r²SCAN+SOC single point with density of states (8 atoms, 108 k-points, 864-point k-mesh for the density of states): 21 s on 16 vCPUs (AMD EPYC).", "Together these used 23 vCPU-minutes."]}}